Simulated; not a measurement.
{"fragment": "Al(CH3CH(CH2)CH3)3", "formula": "AlC12H27", "covered_by": "Cl*, 14 in the cell, or 6.9 a nm²", "abbreviations": {"CH3CH(CH2)CH3": "isobutyl, C4H9"}, "face": "Al₃Sc(111)", "about": "Part of a network of reactions for the thermal atomic layer deposition of Al3Sc on itself. The slab was cut from the crystal at rev-vdW-DF2's lattice (a = 4.094 Å), and is 7.3 Å thick, with its lowest 50% of atoms held and Al and Sc outermost. In rev-vdW-DF2 it had the lowest surface energy of 9 endings of 5 low-index faces that aren't polar, each in its smallest cell, at chemical potentials midway between those of the film's equilibria with its two neighbouring solids. In rev-vdW-DF2's tests of this slab with Cl, CO and an adatom, a finer k-mesh than the energies' moved an energy of adsorption by up to 0.03 eV (2.3%), a wider cell (where the site was the same) by 0.04 eV (2.8%), and more held layers by 0.11 eV (7.6%), where the percentages are of those energies' mean size.", "method": "Plane-wave PAW DFT in our DFT code. rev-vdW-DF2 made the structures and vibrations, from starts that learned potentials proposed, and r²SCAN+rVV10, optB88-vdW and RPBE are single points on those structures. optB88-vdW is close kin to rev-vdW-DF2, so their agreement shows little. RPBE has no dispersion, so it binds large fragments too weakly, to the slab and to each other. A star marks what is adsorbed. Energies are electronic, with no zero-point energy unless they say so. PET-MAD ran with D3 dispersion. The slab is Al84Sc28, with its lowest 56 atoms held, in a cell of 2.03 nm² by 27.5 Å, with a dipole correction. Its k-mesh is 2×2 shifted for structures and 2×2 shifted for energies, which are extrapolated from a Gaussian smearing of 0.2 eV. Each energy had a search for lower electronic states. rev-vdW-DF2's also tested for a magnet, and the other methods have spin only where it found one. In a bond or a structure the slab's atoms are marked (s) and the layer's (l), and z is from the slab's highest atom under the layer alone. Atoms count as bonded within 1.22 times the sum of their covalent radii plus 0.1 Å, and hollows of different stacking aren't told apart. Wavenumbers are with the slab held still, so by the reduced mass the stretch of a bond to one of its atoms is too low, by up to about half where that atom is much the lighter. The layer is held still too, so the stretch of a heavy atom's bond to one of its light atoms can be several times too low. The layer's copies are spectators, and whatever the equation names is added to them. Every structure has that same count, which stay whole on the slab but are arranged anew, and its energy is taken against the layer alone, as its own search arranged it, which needn't be the lowest way. What is added can squeeze the spectators into the rest of a small cell, which can cost more than on a wide face at this coverage. Only a metal atom that is added, bare or in a complex, may bond to spectators, and not if one of its ligands is their like. Any other bond to one counts as another species, and so as another step. Whether such a layer would form, or last at a process's temperature, isn't tested here.", "the_layer_alone_in_rev-vdW-DF2": {"copies_by_their_bonds": {"Cl to 1 Al and 1 Sc": 10, "Cl to 2 Al and 1 Sc": 4}}, "known_errors": ["Against 9 binding energies of H, O and small molecules on Ru, Rh and Ir, derived from measurements, the mean absolute error was 0.33 eV (29% of the mean size) in rev-vdW-DF2, 0.49 (43%) in r²SCAN+rVV10, 0.33 (29%) in optB88-vdW and 0.29 (25%) in RPBE. In rev-vdW-DF2, all of them were too strong. RPBE's error is mostly that of NH₃ and two alkanes, which it binds too weakly or not at all. In rev-vdW-DF2, 7 differences between them of over 0.2 eV (0.61 on average) were 25% off, and 100% had the right sign. So rev-vdW-DF2 missed our pass mark (0.2 eV and 25%, with differences under 50% off and 85% right in sign). Trends between faces are barely tested. No measured case had a halogen, a precursor or a large ligand, or was on Mo or a compound.", "In all 26 whole reactions that were checked against tabulated enthalpies (of metal halides, carbonyls and RuO₄), all four methods put the way from the gaseous precursor to the film too far uphill, by a mean 1.6 to 1.9 eV a molecule (47% to 57% of the mean size). Their spread doesn't show this error, and how it's shared among the steps is unknown.", "That check is of clean faces. Among spectators only two values were checked, water's binding among O on Ru and CO's barrier to burning among O on Rh (with 0.44 of a layer, against the measured 0.5), and the mean absolute error was 0.18 eV (20% of the mean size) in rev-vdW-DF2, 0.33 (37%) in r²SCAN+rVV10, 0.18 (21%) in optB88-vdW and 0.27 (30%) in RPBE. These are too few for a pass.", "A lower arrangement may exist. A fragment that is no step's reactant has seldom had such a start.", "Of 161 random states and tops on covered faces, a search twice as long from another seed found one lower by over 0.1 eV for 29 (18%), by 1.12 eV at most, and only a higher one for 25. It found one for 1 of the 2 that had none.", "In 14 random cases with no spin in the narrower cells, VASP's r²SCAN+rVV10 gave the saddles' heights over their two ends within 0.008 eV of this program's on average (1.0% of their mean size), and 0.04 eV at worst."], "search": "The learned potential PET-MAD relaxed 56 starts, and then 96 changes to the lowest. The starts brought the free molecule down onto the layer or into a hole in it, or took its poses from the clean face, so a lower form may lie behind a barrier. Another learned potential relaxed the lowest again. DFT relaxed 4 of the proposed structures.", "reaction": "Al(CH3CH(CH2)CH3)3(g) → Al(CH3CH(CH2)CH3)3*", "its_energy_eV": {"covered": {"rev-vdW-DF2": -0.87, "r²SCAN+rVV10": -0.88, "optB88-vdW": -1.21, "RPBE": 0.86, "range": "2.07 eV, 217% of their mean size (0.34 eV without RPBE)", "signs": "differ, but only by RPBE's"}, "clean": {"rev-vdW-DF2": -1.57, "r²SCAN+rVV10": -1.59, "optB88-vdW": -1.68, "RPBE": 0.37}}, "rise_from_the_clean_face_eV": {"rev-vdW-DF2": 0.7, "r²SCAN+rVV10": 0.71, "optB88-vdW": 0.48, "RPBE": 0.49, "range": "0.23 eV, 39% of their mean size (0.23 eV without RPBE)", "signs": "agree"}, "in_rev-vdW-DF2": {"bonded": "it lies clear of the slab; Al to a spectator's Cl", "bonded_on_the_clean_face": "Al to 1 Al and 1 Sc; C to 1 Sc; H to 1 Sc", "bonds_to_the_slab_Å": "none, and the nearest contact is 3.04 Å", "own_bonds_Å": {"Al1–C2": 2.0, "C2–C5": 1.53, "C5–C7": 1.53, "C5–C11": 1.53, "Al1–C15": 2.0, "C15–C18": 1.54, "C18–C20": 1.53, "C18–C24": 1.53, "Al1–C28": 2.0, "C28–C31": 1.54, "C31–C33": 1.53, "C31–C37": 1.53}, "bader_charge_e": 0.06, "bader_charges_e": {"Al1": 2.25, "C2": -0.62, "C5": 0.09, "C7": 0.02, "C11": 0.02, "C15": -0.65, "C18": 0.1, "C20": 0.02, "C24": 0.02, "C28": -0.65, "C31": 0.09, "C33": 0.02, "C37": 0.02}, "work_function_eV": {"the_layer_alone": 4.98, "with_it": 5.23}, "wavenumbers_cm-1": "43 46 51 52 59 63 68 71 78 90 101 105 114 129 161 167 176 233 234 246 255 260 271 280 297 340 345 368 373 386 402 414 474 527 578 601 631 669 670 795 800 802 894 897 903 927 928 931 937 939 950 979 989 1003 1006 1015 1037 1116 1138 1142 1145 1147 1164 1183 1189 1190 1285 1292 1292 1302 1302 1317 1335 1342 1343 1359 1359 1363 1375 1387 1393 1422 1430 1431 1432 1435 1436 1444 1445 1449 1449 1451 1454 2850 2861 2870 2875 2881 2896 2902 2910 2918 2921 2923 2924 2929 2932 2948 2961 2974 2976 2979 2983 2984 2985 2991 2992 2995 2996 2999", "to_the_nearest_spectators_Å": ["Al1–Cl(l) 2.52", "H3–Cl(l) 2.60", "H4–Cl(l) 2.65"], "structure_Å": "Al1 0.00 0.00 4.50; C2 1.83 -0.23 3.72; H3 1.74 -0.97 2.90; H4 2.06 0.73 3.22; C5 2.99 -0.62 4.64; H6 3.10 0.16 5.41; C7 2.73 -1.95 5.35; H8 3.57 -2.23 6.00; H9 2.59 -2.76 4.61; H10 1.82 -1.91 5.97; C11 4.32 -0.68 3.87; H12 5.17 -0.93 4.53; H13 4.27 -1.46 3.08; H14 4.54 0.28 3.37; C15 -0.15 1.51 5.81; H16 0.78 1.36 6.40; H17 -0.97 1.27 6.50; C18 -0.23 3.00 5.41; H19 -0.05 3.61 6.32; C20 0.83 3.38 4.38; H21 0.62 2.88 3.42; H22 0.83 4.47 4.19; H23 1.84 3.09 4.70; C24 -1.63 3.35 4.91; H25 -1.87 2.79 3.99; H26 -1.71 4.43 4.67; H27 -2.40 3.11 5.66; C28 -1.13 -1.60 4.89; H29 -1.06 -1.75 5.99; H30 -0.63 -2.49 4.46; C31 -2.61 -1.61 4.50; H32 -2.68 -1.53 3.39; C33 -3.31 -2.91 4.91; H34 -2.80 -3.79 4.48; H35 -3.30 -3.02 6.01; H36 -4.36 -2.93 4.58; C37 -3.36 -0.40 5.08; H38 -4.44 -0.44 4.82; H39 -3.29 -0.39 6.18; H40 -2.96 0.55 4.71; Cl(l) -0.99 0.60 2.27; Cl(l) 1.98 -3.25 1.67; Cl(l) 3.05 2.64 1.66"}, "notes": ["Al(CH3CH(CH2)CH3)3* is bound differently on the clean face (Al to 1 Al and 1 Sc; C to 1 Sc; H to 1 Sc), so the two faces' values are of unlike states."], "run_times": ["a search for a fragment's layers with the learned potential PET-MAD (147 atoms): 6,198 s on 16 vCPUs (Intel Xeon).", "anneals by molecular dynamics, and relaxations with a learned potential, and not DFT (126 atoms): 127 s on one shared H100.", "relaxations with a learned potential, and not DFT, 2 runs (126 to 166 atoms): 2 s each on one shared H100.", "rev-vdW-DF2 relaxation of a slab in our DFT code, 8 runs (126 to 166 atoms): 102 to 791 s each on 16 vCPUs (AMD EPYC, Intel Xeon).", "rev-vdW-DF2 single point on a slab in our DFT code, with a search for lower electronic states, 7 runs (126 to 166 atoms): 35 to 386 s each on 16 vCPUs (AMD EPYC, Intel Xeon).", "a search for a fragment's poses with the learned potential PET-MAD (152 atoms): 2,147 s on 16 vCPUs (Intel Xeon).", "a search for a fragment's poses among spectators with the learned potential PET-MAD (166 atoms): 3,144 s on 16 vCPUs (Intel Xeon).", "r²SCAN+rVV10 single point on a slab in our DFT code, with a search for lower electronic states, 4 runs (126 to 166 atoms): 110 to 259 s each on 16 vCPUs (AMD EPYC, Intel Xeon).", "optB88-vdW single point on a slab in our DFT code, with a search for lower electronic states, 4 runs (126 to 166 atoms): 58 to 91 s each on 16 vCPUs (AMD EPYC, Intel Xeon).", "RPBE single point on a slab in our DFT code, with a search for lower electronic states, 4 runs (126 to 166 atoms): 34 to 101 s each on 16 vCPUs (AMD EPYC, Intel Xeon).", "rev-vdW-DF2 force constants of an adsorbate by finite differences in our DFT code, 7 runs (166 atoms): 1,258 to 2,335 s each on 16 vCPUs (AMD EPYC, Intel Xeon).", "rev-vdW-DF2 relaxation with a molecule's height held in our DFT code, with the learned potential PET-MAD choosing the steps, 2 runs (166 atoms): 274 to 508 s each on 16 vCPUs (AMD EPYC)."]}